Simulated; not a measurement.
{"formula": "WS2", "space_group": "P6_3/mmc", "property": "point defect", "of": {"defect": "Tm on W's site"}, "method": {"name": "r²SCAN+rVV10 supercell at one k-point, searched from several starting structures in PBEsol, corrected for its size, and set against HSE06's band edges, with the energies of the states that are stable or nearly so from a larger supercell of 114 atoms, with the 4f electrons of Tm held in the core, as many as Tm³⁺ has", "program": "VASP 6.6.1, with our DFT code for the band edges and the permittivity, and pydefect 0.10.1 for the correction", "known_error": "This sort of defect wasn't checked systematically, but donors' levels deeper than 0.1 eV were 0.4 eV from measured ones on average, and anion vacancies' 0.6 eV; any level at which the 4f shell of Tm gains or loses an electron is missing, and so is any charge that needs one; formation energies were 0.5 eV off for Schottky and Frenkel pairs, nearly all in halides, and a like calculation of neutral oxygen vacancies was 0.8 eV off; those tests had no larger supercell."}, "notes": ["Charges from +1 to −1 were calculated, in a supercell of 54 atoms whose images lie 9.5 Å apart. There, at one mean-value k-point, away from Γ, VASP relaxed eleven defect structures with PBEsol, and then, with r²SCAN+rVV10, the best at each charge that the defect held. A relaxation stops, often at its first step in the second functional, once it is predicted to gain under 4 meV more in the first or 8 meV in the second, and that gain is counted. One that runs out of steps may have up to 50 meV left. The size correction (after Kumagai and Oba) uses a static permittivity of 5.4 to 13.3 by axis.", "The 4f electrons of Tm are held in the core, so any band edge, level or trapping that they would bring is left out.", "The remaining notes are on the crystal's structure and ground state.", "The gap in r²SCAN+rVV10 is typically 20 to 30% too narrow, by our tests."], "caution": "Some of these results are doubtful; see the notes after them.", "values": {"host_band_gap_eV": 1.58, "stable_charges": [0, -1], "further_charges_may_be_stable": true, "transition_levels": [{"charges": "0/-1", "above_valence_band_eV": 0.12, "below_conduction_band_eV": 1.46}], "formation_energy_with_fermi_level_at_valence_band_top_eV": {"+1": 4.28, "0": 3.61, "-1": 3.73}, "formation_energy_with_fermi_level_in_mid_gap_eV": null, "growth_for_these_energies": {"favours_the_defect": "most", "chemical_potentials_from_elements_at_0_K_eV": {"Tm": -6.08, "W": -2.75}, "in_equilibrium_with": ["elemental S", "solid Tm₁₀S₁₉ from the Materials Project"]}, "unpaired_electrons_outside_4f_shells": {"0": 1, "-1": 0}}, "structure": {"cell": {"a": 3.17, "c": 12.492}, "sites": [["W", "2c", "1/3", "2/3", 0.25], ["S", "4f", "1/3", "2/3", 0.6249]], "relaxed_in": "r²SCAN+rVV10", "starting_structure": "a measured one from the Crystallography Open Database"}, "ground_state": {"method": "r²SCAN+rVV10", "program": "our DFT code", "energy_above_hull_meV_per_atom": 0, "magnetic_order": "none"}, "notes_on_the_results": {"notes": ["Aligned by the mean electrostatic potential, HSE06's valence-band top lies 0.23 eV below r²SCAN+rVV10's, and its conduction-band bottom 0.20 eV above r²SCAN+rVV10's, whose gap is 1.15 eV with the supercell's settings. These values leave out spin–orbit coupling, which narrows the ground state's gap by 0.05 eV. Unless it is said below, a deep level stays put while those edges move, so its depth changes by that edge's shift.", "With r²SCAN+rVV10, VASP also relaxed the states that are stable or nearly so in a larger supercell, of 114 atoms whose images lie 13.8 Å apart, and corrected them likewise. That changed their energies by −0.30 eV at 0 and −0.37 eV at −1. The results include those changes, while the structures and any other state's energy are the first cell's. Counting from the valence-band top, the first cell alone gave (0/−1) at 0.18 eV. A still larger cell might move the formation energy by up to as much again, either way.", "At a charge of −1, it has 6 S at 2.55 Å, where W had 6 S at 2.41 Å. At a charge of 0, with one unpaired electron and 49% of the atoms' spin on two W, it has 6 S at 2.54 to 2.56 Å, where W had 6 S at 2.41 Å.", "These numbers aren't settled, and are only for information. In mid-gap the formation energy came out at 2.95 eV.", "At a charge of +1, where it isn't stable, the last carriers may be the band's own, which only so small a cell holds near the defect. No charge more negative than −1 was calculated, though it may reach one, so a level may be missing, and the formation energy too high. This Tm has three valence electrons fewer than the W that it replaces, so the defect could take electrons as far as a charge of −3, and may well have further acceptor levels. Only the nearest neighbours are listed, so longer bonds may be left out."]}, "run_times": {"this_property": ["Our DFT code, r²SCAN single point, 2 runs (6 atoms): 5 s (98 k-points) and 5 s (432 k-points) on 4 vCPUs (AMD EPYC).", "Our DFT code, r²SCAN single point with band energies, 4 runs (6 atoms): from 4 s (98 k-points, bands at 7 k-points) to 5 s (98 k-points, bands at 21 k-points) on 4 vCPUs (AMD EPYC), summing to 18 s.", "Our DFT code, HSE06 single point with band energies (6 atoms, 243 k-points, bands at 4 k-points): 33 s on 16 vCPUs (AMD EPYC).", "Our DFT code, r²SCAN DFPT Γ-point phonons, permittivity and Born charges with their ground state (6 atoms, 243 k-points, 243-point k-mesh for the density and further k-points of its own for the field's response): 18 s on 16 vCPUs (AMD EPYC).", "pydefect, finite-size charge corrections, 12 runs: 2 to 3 s each on 4 vCPUs (AMD EPYC), summing to 27 s.", "Its runs, timed or not, include those on the perfect crystal, and any on an element, but not those behind its hull of competing phases."]}}